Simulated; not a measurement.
{"formula": "C18H36La2O18S6", "space_group": "P-1", "property": "orbital make-up of the electronic states", "method": {"name": "r²SCAN+rVV10, with Löwdin's projections of the states", "program": "our DFT code", "known_error": "In our tests on 61 crystals, our DFT code and VASP agreed within 0.05 eV on a centre and 1 point on a share nine times in ten, but another choice of orbitals often changes a share by 10 to 60% of itself, and typically moves a centre by 0.1 eV, or by 0.3 for an early metal's d and 0.7 for a metal's p."}, "notes": ["Our DFT code projects the states on free atoms' orbitals, made orthogonal by Löwdin's method, and our own script averages over energy, so counts and shares are approximate.", "A shell's centre is the mean energy of the middle 80% of its filled states, over all its element's atoms, and its marks are the means around their 10% and 90% points. Its count includes its share of the bonds, so a formally empty shell has one too.", "What a shell has below the lowest energy that is counted, as in the 2s bands of N, O and F, is left out, so its count can be short.", "Energies are from the valence-band top, and states are counted down to −12 eV. A shell may have gaps between its marks, so its centre is a mean and needn't be a level. Weight in a distant band can pull a mark far out, and the centre too.", "The shares of the highest filled and the lowest empty state are means over any states that are degenerate with them. Those within 0.3 eV can differ, since a flatter band nearby can outweigh that state.", "The rest of the states lies in shells that aren't named, such as most elements' outer s, or in no orbital, as between the atoms. Most metals' empty p shells aren't projected on, so their neighbours' counts and shares take in part of that weight.", "The d shell of La is wide enough to take in part of the neighbours' states, so its weight in the filled states can be too high.", "The f shell of La is empty in the free atom, so its count is mixed in from other states, and its weight in the filled states depends much on the projection.", "r²SCAN puts the empty f levels of La too low, so their share of the lowest empty states can be too high.", "The remaining notes are on the crystal's structure and ground state.", "The gap in r²SCAN+rVV10 is typically 20 to 30% too narrow, by our tests."], "caution": "The crystal's structure or ground state is in some doubt; see the notes after the results.", "structure": {"cell": {"a": 8.07, "b": 8.529, "c": 13.413, "alpha": 103.35, "beta": 94.94, "gamma": 116.42}, "sites": [["La", "2i", 0.0405, 0.2734, 0.4967], ["H", "2i", -0.013, 0.3323, 0.9765], ["H", "2i", 0.0157, 0.265, 0.7941], ["H", "2i", 0.0521, 0.2427, 0.0707], ["H", "2i", 0.1793, 0.7022, 0.8287], ["H", "2i", 0.2055, 0.3735, 0.2278], ["H", "2i", 0.2439, 0.2894, 0.7928], ["H", "2i", 0.3217, 0.5468, 0.9878], ["H", "2i", 0.286, 0.8815, 0.7722], ["H", "2i", 0.2897, 0.9092, 0.0049], ["H", "2i", 0.2894, 0.902, 0.3334], ["H", "2i", 0.3385, 0.0908, 0.5654], ["H", "2i", 0.3565, 0.1783, 0.4342], ["H", "2i", 0.3709, 0.045, 0.2686], ["H", "2i", 0.3987, 0.4408, 0.0662], ["H", "2i", 0.4123, 0.9686, 0.6086], ["H", "2i", 0.4438, 0.5396, 0.2777], ["H", "2i", 0.4779, 0.3608, 0.5259], ["H", "2i", 0.469, 0.8865, 0.0771], ["C", "2i", 0.0229, 0.0335, 0.6946], ["C", "2i", 0.099, 0.1929, 0.7942], ["C", "2i", 0.0951, 0.3009, 0.0069], ["C", "2i", 0.2447, 0.5859, 0.3583], ["C", "2i", 0.2345, 0.6154, 0.6812], ["C", "2i", 0.2862, 0.4735, 0.0464], ["C", "2i", 0.3008, 0.5219, 0.2583], ["C", "2i", 0.2886, 0.7608, 0.785], ["C", "2i", 0.4406, 0.9763, 0.0404], ["O", "2i", 0.0211, 0.1248, 0.3016], ["O", "2i", 0.0086, 0.067, 0.6073], ["O", "2i", 0.1236, 0.612, 0.6066], ["O", "2i", 0.1742, 0.6923, 0.3656], ["O", "2i", 0.2729, 0.5219, 0.4303], ["O", "2i", 0.2898, 0.498, 0.6714], ["O", "2i", 0.2995, 0.9766, 0.5837], ["O", "2i", 0.351, 0.254, 0.5008], ["O", "2i", 0.3797, 0.0293, 0.3386], ["S", "2i", 0.0893, 0.112, 0.9083], ["S", "2i", 0.2847, 0.6342, 0.1617], ["S", "2i", 0.4793, 0.1777, 0.143]], "relaxed_in": "r²SCAN+rVV10", "starting_structure": "a measured one from the Crystallography Open Database"}, "values": {"filled_shells": {"La 5d": {"electrons_per_atom": 1.1, "centre_eV": -4.72, "lower_mark_eV": -8.2, "upper_mark_eV": -2.0}, "La 4f": {"electrons_per_atom": 0.2, "centre_eV": -3.44, "lower_mark_eV": -7.3, "upper_mark_eV": -1.6}, "H 1s": {"electrons_per_atom": 0.6, "centre_eV": -6.3, "lower_mark_eV": -9.4, "upper_mark_eV": -2.9}, "C 2p": {"electrons_per_atom": 2.6, "centre_eV": -5.81, "lower_mark_eV": -8.8, "upper_mark_eV": -2.9}, "O 2p": {"electrons_per_atom": 4.7, "centre_eV": -4.25, "lower_mark_eV": -8.3, "upper_mark_eV": -1.7}, "S 3p": {"electrons_per_atom": 4.0, "centre_eV": -2.4, "lower_mark_eV": -6.2, "upper_mark_eV": -0.2}}, "shares_within_0.3_eV_of_the_valence_band_top_percent": {"S 3p": 84, "C 2p": 6, "H 1s": 6, "O 2p": 2, "the rest": 2}, "shares_within_0.3_eV_of_the_conduction_band_bottom_percent": {"La 4f": 48, "C 2p": 25, "O 2p": 12, "La 5d": 5, "H 1s": 5, "S 3p": 1, "the rest": 4}, "shares_of_the_highest_filled_state_percent": {"S 3p": 83, "C 2p": 7, "H 1s": 5, "O 2p": 3, "the rest": 2}, "shares_of_the_lowest_empty_state_percent": {"La 4f": 34, "C 2p": 32, "O 2p": 14, "La 5d": 7, "H 1s": 6, "S 3p": 2, "the rest": 5}}, "ground_state": {"method": "r²SCAN+rVV10", "program": "our DFT code", "energy_above_hull_meV_per_atom": 95, "magnetic_order": "none"}, "notes_on_the_results": {"notes": ["The remaining notes are on the crystal's structure and ground state.", "The crystal's relaxation moved far from the starting structure."]}, "run_times": {"this_property": ["Our DFT code, r²SCAN+rVV10 single point with density of states (80 atoms, 48 k-points, 320-point k-mesh for the density of states): 6.4 min on 16 vCPUs (AMD EPYC)."]}}